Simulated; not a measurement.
{"formula": "InGa2As3", "space_group": "Cc", "property": "Seebeck coefficient against doping and temperature", "of": {"carriers": "holes"}, "method": {"name": "Boltzmann equation at a constant relaxation time, on r²SCAN's bands with spin–orbit coupling and without rVV10", "program": "The DFT code and BoltzTraP2 26.3.1", "known_error": "In our tests on 18 doped crystals with gaps under 1 eV in r²SCAN, it missed 76 measured coefficients by 24 μV/K in the median, and nine in ten by under 100."}, "notes": ["BoltzTraP2 interpolated the bands from 369 k-points that symmetry leaves distinct, and misses further points near the edges by about 1 meV.", "The undoped values hang on the gap, and the coefficient above all on the assumption that electrons and holes have the same relaxation time. At 300 and 600 K they hold only for a perfect crystal, since a real one's defects can outnumber so few carriers. At 300 K the coefficient can be tens of μV/K off, since the sums count no state over 18 kT from the Fermi level.", "Each mass is that of one parabolic band with as many holes and the same conductivity or Seebeck coefficient. Those are of the holes alone, and count the undoped crystal's own among them.", "The values without an axis are for grains of all orientations side by side. In so low a symmetry the axes are the conductivity's principal ones, which are found anew at each doping and temperature.", "While one sign of carrier conducts, the coefficient depends on how the relaxation time changes with energy, and not on its length. The second set of values has scattering in proportion to the density of states, which in doped crystals missed measurements by more, nearly always falling short, and sometimes had the wrong sign.", "Doping only moves the Fermi level in the static crystal's bands, which is crude at 10²¹ per cm³. Phonon drag and polarons are left out, and whether the crystal can be so doped or so heated isn't calculated."], "caution": "Some of these results are doubtful; see the notes after them.", "values": {"net_doping_per_cm3": [1e+18, 1e+19, 1e+20, 1e+21], "seebeck_coefficient_microvolt_per_K": {"300 K": [437, 247, 100, 39], "600 K": [546, 357, 182, 75], "900 K": [216, 421, 243, 104]}, "seebeck_coefficient_with_scattering_by_density_of_states_microvolt_per_K": {"300 K": [355, 177, 51, 18], "600 K": [204, 270, 108, 35], "900 K": [-364, 49, 154, 53]}, "seebeck_coefficient_by_axis_microvolt_per_K": {"best conducting": {"300 K": [426, 240, 99, 39], "600 K": [541, 352, 179, 75], "900 K": [231, 418, 240, 104]}, "second": {"300 K": [441, 250, 101, 39], "600 K": [548, 358, 183, 74], "900 K": [216, 423, 245, 105]}, "third": {"300 K": [447, 254, 102, 40], "600 K": [550, 361, 185, 74], "900 K": [199, 424, 246, 102]}}, "conductivity_over_relaxation_time_1e18_per_ohm_m_s": {"300 K": [0.065, 0.64, 5.9, 51], "600 K": [0.06, 0.59, 5.7, 50], "900 K": [0.096, 0.56, 5.4, 49]}, "conductivity_over_relaxation_time_by_axis_1e18_per_ohm_m_s": {"best conducting": {"300 K": [0.077, 0.74, 6.5, 54], "600 K": [0.067, 0.66, 6.2, 53], "900 K": [0.1, 0.61, 5.9, 52]}, "second": {"300 K": [0.063, 0.63, 5.8, 51], "600 K": [0.059, 0.59, 5.6, 50], "900 K": [0.096, 0.56, 5.4, 50]}, "third": {"300 K": [0.056, 0.56, 5.4, 48], "600 K": [0.054, 0.53, 5.2, 48], "900 K": [0.091, 0.52, 5.0, 46]}}, "undoped_seebeck_coefficient_microvolt_per_K": {"300 K": -766, "600 K": -364, "900 K": -234}, "undoped_seebeck_coefficient_with_scattering_by_density_of_states_microvolt_per_K": {"300 K": -914, "600 K": -437, "900 K": -278}, "undoped_seebeck_coefficient_by_axis_microvolt_per_K": {"best conducting": {"300 K": -734, "600 K": -353, "900 K": -227}, "second": {"300 K": -773, "600 K": -366, "900 K": -233}, "third": {"300 K": -794, "600 K": -376, "900 K": -241}}, "undoped_conductivity_over_relaxation_time_1e18_per_ohm_m_s": {"300 K": 1.9e-05, "600 K": 0.013, "900 K": 0.14}, "undoped_conductivity_over_relaxation_time_by_axis_1e18_per_ohm_m_s": {"best conducting": {"300 K": 2e-05, "600 K": 0.013, "900 K": 0.15}, "second": {"300 K": 1.9e-05, "600 K": 0.013, "900 K": 0.14}, "third": {"300 K": 1.9e-05, "600 K": 0.013, "900 K": 0.14}}, "undoped_carriers_of_each_sign_per_cm3": {"300 K": 28000000000000.0, "600 K": 2.2e+16, "900 K": 2.9e+17}, "fermi_level_below_the_valence_band_top_eV": {"300 K": [-0.06, 0.01, 0.11, 0.38], "600 K": [-0.19, -0.06, 0.08, 0.36], "900 K": [-0.34, -0.16, 0.04, 0.35]}, "conductivity_mass_in_electron_masses": {"300 K": [0.43, 0.44, 0.48, 0.55], "600 K": [0.47, 0.48, 0.5, 0.56], "900 K": [0.5, 0.51, 0.52, 0.57]}, "seebeck_mass_in_electron_masses": {"300 K": [0.65, 0.66, 0.78, 1.3], "600 K": [0.79, 0.8, 0.89, 1.3], "900 K": [0.93, 0.94, 1.0, 1.3]}, "highest_power_factor_over_relaxation_time_1e10_W_per_m_K2_s": {"300 K": 7.9, "600 K": 28, "900 K": 53}, "doping_at_that_power_factor_per_cm3": {"300 K": 1e+21, "600 K": 1e+21, "900 K": 9e+20}, "seebeck_coefficient_at_that_power_factor_microvolt_per_K": {"300 K": 39, "600 K": 76, "900 K": 108}, "with_a_coefficient_of_at_least_100_microvolt_per_K": {"highest_power_factor_over_relaxation_time_1e10_W_per_m_K2_s": {"300 K": 6.0, "600 K": 26}, "doping_at_that_power_factor_per_cm3": {"300 K": 1e+20, "600 K": 5e+20}, "seebeck_coefficient_at_that_power_factor_microvolt_per_K": {"300 K": 100, "600 K": 100}}, "gap_of_these_bands_eV": 0.56}, "structure": {"cell": {"a": 7.085, "b": 12.295, "c": 7.073, "beta": 109.27}, "sites": [["In", "4a", 0, 0.086, 0], ["Ga", "4a", 0.0003, 0.417, -0.0001], ["Ga", "4a", 0.4992, 0.246, -0.0006], ["As", "4a", 0.364, 0.4071, 0.1102], ["As", "4a", 0.3675, 0.2399, 0.6302], ["As", "4a", 0.3918, 0.0817, 0.1321]], "relaxed_in": "r²SCAN+rVV10", "starting_structure": "a calculated one from the Alexandria database"}, "ground_state": {"method": "r²SCAN+rVV10", "program": "dft", "energy_above_hull_meV_per_atom": 11, "magnetic_order": "none"}, "notes_on_the_results": {"notes": ["The undoped crystal's own electrons and holes change the coefficient by 10 μV/K or more up to 10¹⁸ per cm³ at 900 K, and the second set's often at heavier doping and lower temperature too. Those values hang on the gap, and on giving electrons and holes the same relaxation time. r²SCAN usually makes a gap too narrow. HSE06 gives these bands a gap of 0.91 eV.", "The bands have a gap of 0.56 eV, against a gap of 0.66 eV without spin–orbit coupling.", "Within 0.3 eV of their top, the valence bands have maxima at Γ (one valley) and at Γ (one valley, 0.01 eV lower).", "The highest power factor is sought among the dopings of 10¹⁷ to 10²¹ per cm³ that give the coefficient the carriers' own sign, and leave the Fermi level within 0.5 eV of the gap. At 300 K it is still rising at one of those limits. At 300 and 600 K its coefficient is under 100 μV/K in size, so the carriers' own conduction of heat would leave a poor thermoelectric.", "The remaining notes are on the crystal's structure and ground state.", "At its size, the gap in r²SCAN+rVV10 is typically 20 to 40% too narrow, by our tests, and can be under half the real one."]}, "run_times": {"this_property": ["r²SCAN single point, 2 runs (12 atoms): 11 s (36 k-points) and 29 s (135 k-points) on 4 vCPUs (AMD EPYC).", "r²SCAN single point with band energies (12 atoms, 100 k-points, bands at 150 k-points): 32 s on 16 vCPUs (AMD EPYC).", "r²SCAN single point with band energies (12 atoms, 100 k-points, bands at 5 k-points): 25 s on 4 vCPUs (AMD EPYC).", "r²SCAN+SOC single point with band energies, 4 runs (12 atoms, 4×4×4 k-mesh): from 51 s (bands at 33 k-points) to 2.7 min (bands at 188 k-points) on 16 vCPUs (AMD EPYC), summing to 6.5 min.", "BoltzTraP2, band interpolation and Boltzmann transport (12 atoms, 12 bands, 369 irreducible k-points): 15 s on 4 vCPUs (AMD EPYC).", "BoltzTraP2, band interpolation and search for valleys (12 atoms, 12 bands, 369 irreducible k-points): 13 s on 4 vCPUs (AMD EPYC).", "Together these used 2.0 vCPU-hours."]}}